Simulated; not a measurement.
{"formula": "V2MnSi6", "space_group": "C222", "property": "magnetic moments under pressure", "method": {"name": "r²SCAN, from cells of slightly less and more volume with the shape and atoms relaxed, at 0 K", "program": "dft", "known_error": "In our tests of r²SCAN on three strongly magnetic metals, the net moment's fall with pressure was within 12% of the measured one in two of them, but three times too small in YFe₂, and in 29 crystals whose d ln m/d ln V was 1 or more, another meta-GGA found no magnetic order in half, and typically differed by a factor of two in the rest."}, "notes": ["The remaining notes are on the crystal's structure and ground state.", "A non-collinear magnetic order, of which none was calculated, may be lower.", "r²SCAN can give a metal moments that are too large, or that the real one lacks, and can choose the wrong order."], "structure": {"cell": {"a": 4.432, "b": 7.767, "c": 6.327}, "sites": [["V", "4k", 0.25, 0.25, 0.6717], ["Mn", "2a", 0, 0, 0], ["Si", "4g", 0, 0.3362, 0], ["Si", "8l", 0.2471, 0.4175, 0.333]], "relaxed_in": "r²SCAN", "starting_structure": "a calculated one from the Materials Project"}, "values": {"log_moment_slope_with_log_volume": 6.26, "hydrostatic_bulk_modulus_GPa": 181}, "ground_state": {"method": "r²SCAN", "program": "dft", "energy_above_hull_meV_per_atom": 22, "magnetic_order": "ferromagnetic"}, "notes_on_the_results": {"notes": ["With 2% less and more volume (steps of 0.02 in ln V), and the shape and atoms relaxed, in the same magnetic order, the pressure changes by +3.82 and −3.42 GPa, which is a bulk modulus of 181 GPa. Each 1% of volume changes a by 0.35%, b by 0.37% and c by 0.28%.", "The integral of the spin density's size, which is 0.21 μB per atom, changes by −11.31% when squeezed and by +13.72% when stretched, so d ln m/d ln V is 6.26. The net moment changes by −0.016 and +0.013 μB per formula unit."]}, "run_times": {"this_property": ["r²SCAN relaxation in a fixed cell, 6 runs (9 atoms, 768 k-points, spin-polarised): from 23 s (3 steps) to 46 s (4 steps) on 16 vCPUs, summing to 3.2 min."]}}